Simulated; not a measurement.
{"formula": "Ni2(O3)(SO4)", "space_group": "Pmn2_1", "property": "effective masses", "method": {"name": "r²SCAN+U without spin–orbit coupling or phonons, as the bare bands' conductivity masses, averaged over each edge's carriers at 300 K", "program": "The DFT code and BoltzTraP2 26.3.1"}, "notes": ["A carrier's mass is the harmonic mean over directions.", "The distance to the next band is the least at one k-point, among the states within 0.1 eV of the edge.", "The moments are held in their order, which a real crystal may have lost at 300 K. Another order, even of nearly the same energy, can halve or double a heavy mass.", "These masses can depend strongly on the U, and with the same U two codes differed by a quarter in one of our tests. Real carriers in such a crystal may hop as small polarons, which are left out.", "The remaining notes are on the crystal's structure and ground state.", "In our tests on oxides of divalent Mn or Ni, the gap in r²SCAN with a U was mostly too narrow, by up to 1.8 eV.", "r²SCAN+U can choose the wrong magnetic order, or give one to a crystal that really has none."], "caution": "Some of these results are doubtful; see the notes after them.", "structure": {"cell": {"a": 8.008, "b": 6.266, "c": 4.122}, "sites": [["Ni", "4b", 0.1944, 0.1721, 0], ["S", "2a", 0, 0.5928, 0.1722], ["O", "2a", 0, 0.0022, 0.4001], ["O", "2a", 0, 0.3707, 1.0143], ["O", "2a", 0, 0.7576, 0.9254], ["O", "4b", 0.1526, 0.596, 0.3716], ["O", "4b", 0.1546, 0.1009, 0.5102]], "relaxed_in": "r²SCAN+U (U = 2.4 eV on Ni)", "starting_structure": "a calculated one from the Open Quantum Materials Database"}, "values": {"electron_mass_mₑ": 5.7, "electron_masses_by_direction_mₑ": {"along c": 3.8, "along a": 4.5, "along b": 27}, "electron_density_of_states_mass_mₑ": 5.6, "effective_density_of_conduction_states_at_300_K_per_cm3": 3.3e+20, "distance_to_the_next_conduction_band_of_its_spin_eV": 0.03, "hole_mass_mₑ": 6.7, "hole_masses_by_direction_mₑ": {"along c": 4.5, "along a": 5.0, "along b": 35}, "hole_density_of_states_mass_mₑ": 11, "effective_density_of_valence_states_at_300_K_per_cm3": 8.9e+20, "distance_to_the_next_valence_band_of_its_spin_eV": 0.0}, "ground_state": {"method": "r²SCAN+U", "program": "dft", "energy_above_hull_meV_per_atom": 243, "magnetic_order": "antiferromagnetic"}, "notes_on_the_results": {"notes": ["The magnetic cell is twice as large as the crystal's primitive cell. That folds the bands, so the next band can be the same one, brought from another wavevector."], "on_the_method": {"known_error": "We have no test on magnets or on bands as narrow as its electrons' and holes', whose masses depend strongly on the functional and the U, and whose real carriers often hop as small polarons."}}, "run_times": {"this_property": ["r²SCAN+U single point with band energies, 9 runs (40 atoms, 90 k-points, spin-polarised): from 52 s (bands at 1 k-point) to 4.0 min (bands at 160 k-points) on 16 vCPUs (AMD EPYC), summing to 27 min.", "BoltzTraP2, band interpolation and Boltzmann transport (40 atoms, 22 bands, 480 irreducible k-points): 8 s on 4 vCPUs (Intel Xeon).", "Together these used 7.1 vCPU-hours."]}}